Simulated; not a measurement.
{"series": "Ions by the loss of NMe2 from GaClₙ(NMe2), in the gas", "what_changes": "the number of Cl ligands, n", "about": "These values are gathered from the members' own records, and the series may have further members that aren't given here. A pair of members is compared in the methods that have both. The methods disagree on it if two put it in opposite orders, each by more than any stated margin, and it's otherwise too close to tell if one is within that margin. Signs are counted likewise. A percentage is null where the mean size is within the margin. Agreement between methods doesn't show that they're right.", "quantities": [{"quantity": "the threshold at 0 K of dissociative attachment, with the electron on what is lost, in eV", "methods_and_checks": ["A threshold is the least energy that an electron has to bring for the parts at rest, with no barrier or resonance calculated, and a negative one means that the step gives out energy. Single points in PySCF, in a triple-zeta basis with diffuse functions (quadruple zeta for CCSD(T)), on ωB97X-D3(BJ) structures, with a shared spin–orbit shift and, unless the value is vertical, zero-point energy. A member may never have been made. Each ion has the lowest form that any start reached. Other isomers weren't searched for, and may lie lower. Thresholds of attachment aren't checked against measurements."], "members": [{"member": "e⁻ + Ga(NMe2) → Ga + NMe2⁻", "ωB97M-V": 2.6, "PBE0-D3(BJ)": 2.61, "r²SCAN-D4": 2.58, "B2GP-PLYP-D3(BJ)": 2.74, "CCSD(T)": 2.67}, {"member": "e⁻ + GaCl(NMe2) → GaCl + NMe2⁻", "ωB97M-V": 0.27, "PBE0-D3(BJ)": 0.41, "r²SCAN-D4": 0.44, "B2GP-PLYP-D3(BJ)": 0.45, "CCSD(T)": 0.39}, {"member": "e⁻ + GaCl2(NMe2) → GaCl2 + NMe2⁻", "ωB97M-V": 2.66, "PBE0-D3(BJ)": 2.6, "r²SCAN-D4": 2.5, "B2GP-PLYP-D3(BJ)": 2.78, "CCSD(T)": 2.82}], "agreement": {"margin": 0.05, "all methods": {"on_each_member's_sign": {"agree": 3, "disagree": 0}, "on_each_pair's_order": {"agree": 2, "disagree": 1}}, "PBE0-D3(BJ) against ωB97M-V": {"on_each_member's_sign": {"agree": 3, "disagree": 0}, "on_each_pair's_order": {"agree": 2, "disagree": 0, "too_close_to_tell": 1}, "mean_difference": 0.03, "mean_absolute_difference_as_percent_of_the_mean_size": 3.8, "mean_absolute_difference_in_changes_between_members_as_percent_of_their_mean_size": 8.4}, "r²SCAN-D4 against ωB97M-V": {"on_each_member's_sign": {"agree": 3, "disagree": 0}, "on_each_pair's_order": {"agree": 2, "disagree": 1}, "mean_difference": -0.00333, "mean_absolute_difference_as_percent_of_the_mean_size": 6.3, "mean_absolute_difference_in_changes_between_members_as_percent_of_their_mean_size": 13.8}, "B2GP-PLYP-D3(BJ) against ωB97M-V": {"on_each_member's_sign": {"agree": 3, "disagree": 0}, "on_each_pair's_order": {"agree": 2, "disagree": 0, "too_close_to_tell": 1}, "mean_difference": 0.147, "mean_absolute_difference_as_percent_of_the_mean_size": 8.0, "mean_absolute_difference_in_changes_between_members_as_percent_of_their_mean_size": 2.5}, "CCSD(T) against ωB97M-V": {"on_each_member's_sign": {"agree": 3, "disagree": 0}, "on_each_pair's_order": {"agree": 3, "disagree": 0}, "mean_difference": 0.117, "mean_absolute_difference_as_percent_of_the_mean_size": 6.3, "mean_absolute_difference_in_changes_between_members_as_percent_of_their_mean_size": 3.8}}}, {"quantity": "the threshold at 0 K of dissociative ionisation, in eV", "methods_and_checks": ["A threshold is the least energy that an electron has to bring for the parts at rest, with no barrier or resonance calculated, and a negative one means that the step gives out energy. Single points in PySCF, in a triple-zeta basis with diffuse functions (quadruple zeta for CCSD(T)), on ωB97X-D3(BJ) structures, with a shared spin–orbit shift and, unless the value is vertical, zero-point energy. A member may never have been made. Each ion has the lowest form that any start reached. Other isomers weren't searched for, and may lie lower. The check that follows covers only the members that are marked as within it. On 16 measured thresholds of dissociative ionisation (of halomethanes, three hydrides and three carbonyls), ωB97M-V is off by a mean of 0.25 eV (2.1%), which passes the limit of 3% that was set beforehand, as do its trends."], "members": [{"member": "e⁻ + Ga(NMe2) → Ga⁺ + NMe2 + 2 e⁻", "ωB97M-V": 8.98, "PBE0-D3(BJ)": 9.04, "r²SCAN-D4": 9.14, "B2GP-PLYP-D3(BJ)": 9.15, "CCSD(T)": 9.16}, {"member": "e⁻ + GaCl(NMe2) → GaCl⁺ + NMe2 + 2 e⁻", "ωB97M-V": 10.66, "PBE0-D3(BJ)": 10.63, "r²SCAN-D4": 10.67, "B2GP-PLYP-D3(BJ)": 10.76, "CCSD(T)": 10.84}, {"member": "e⁻ + GaCl2(NMe2) → GaCl2⁺ + NMe2 + 2 e⁻", "ωB97M-V": 11.26, "PBE0-D3(BJ)": 11.18, "r²SCAN-D4": 11.17, "B2GP-PLYP-D3(BJ)": 11.35, "CCSD(T)": 11.45}], "agreement": {"margin": 0.05, "all methods": {"on_each_member's_sign": {"agree": 3, "disagree": 0}, "on_each_pair's_order": {"agree": 3, "disagree": 0}}, "PBE0-D3(BJ) against ωB97M-V": {"on_each_member's_sign": {"agree": 3, "disagree": 0}, "on_each_pair's_order": {"agree": 3, "disagree": 0}, "mean_difference": -0.0167, "mean_absolute_difference_as_percent_of_the_mean_size": 0.6, "mean_absolute_difference_in_changes_between_members_as_percent_of_their_mean_size": 6.1}, "r²SCAN-D4 against ωB97M-V": {"on_each_member's_sign": {"agree": 3, "disagree": 0}, "on_each_pair's_order": {"agree": 3, "disagree": 0}, "mean_difference": 0.0267, "mean_absolute_difference_as_percent_of_the_mean_size": 0.8, "mean_absolute_difference_in_changes_between_members_as_percent_of_their_mean_size": 11.0}, "B2GP-PLYP-D3(BJ) against ωB97M-V": {"on_each_member's_sign": {"agree": 3, "disagree": 0}, "on_each_pair's_order": {"agree": 3, "disagree": 0}, "mean_difference": 0.12, "mean_absolute_difference_as_percent_of_the_mean_size": 1.2, "mean_absolute_difference_in_changes_between_members_as_percent_of_their_mean_size": 3.5}, "CCSD(T) against ωB97M-V": {"on_each_member's_sign": {"agree": 3, "disagree": 0}, "on_each_pair's_order": {"agree": 3, "disagree": 0}, "mean_difference": 0.183, "mean_absolute_difference_as_percent_of_the_mean_size": 1.8, "mean_absolute_difference_in_changes_between_members_as_percent_of_their_mean_size": 0.4}}}, {"quantity": "the threshold at 0 K of dissociative attachment, with the electron on what remains, in eV", "methods_and_checks": ["A threshold is the least energy that an electron has to bring for the parts at rest, with no barrier or resonance calculated, and a negative one means that the step gives out energy. Single points in PySCF, in a triple-zeta basis with diffuse functions (quadruple zeta for CCSD(T)), on ωB97X-D3(BJ) structures, with a shared spin–orbit shift and, unless the value is vertical, zero-point energy. A member may never have been made. Each ion has the lowest form that any start reached. Other isomers weren't searched for, and may lie lower. Thresholds of attachment aren't checked against measurements."], "members": [{"member": "e⁻ + Ga(NMe2) → Ga⁻ + NMe2", "note": "One determinant may give only part of the spin–orbit lowering of the free Ga⁻, so thresholds that produce it may be too high.", "ωB97M-V": 2.89, "PBE0-D3(BJ)": 2.67, "r²SCAN-D4": 2.56, "B2GP-PLYP-D3(BJ)": 3.03, "CCSD(T)": 2.93}, {"member": "e⁻ + GaCl(NMe2) → GaCl⁻ + NMe2", "ωB97M-V": 0.58, "PBE0-D3(BJ)": 0.54, "r²SCAN-D4": 0.52, "B2GP-PLYP-D3(BJ)": 0.75, "CCSD(T)": 0.71}, {"member": "e⁻ + GaCl2(NMe2) → GaCl2⁻ + NMe2", "ωB97M-V": 0.02, "PBE0-D3(BJ)": 0.02, "r²SCAN-D4": -0.05, "B2GP-PLYP-D3(BJ)": 0.21, "CCSD(T)": 0.24}], "agreement": {"margin": 0.05, "all methods": {"on_each_member's_sign": {"agree": 2, "disagree": 0, "too_close_to_tell": 1}, "on_each_pair's_order": {"agree": 3, "disagree": 0}}, "PBE0-D3(BJ) against ωB97M-V": {"on_each_member's_sign": {"agree": 2, "disagree": 0, "too_close_to_tell": 1}, "on_each_pair's_order": {"agree": 3, "disagree": 0}, "mean_difference": -0.0867, "mean_absolute_difference_as_percent_of_the_mean_size": 7.4, "mean_absolute_difference_in_changes_between_members_as_percent_of_their_mean_size": 7.7}, "r²SCAN-D4 against ωB97M-V": {"on_each_member's_sign": {"agree": 2, "disagree": 0, "too_close_to_tell": 1}, "on_each_pair's_order": {"agree": 3, "disagree": 0}, "mean_difference": -0.153, "mean_absolute_difference_as_percent_of_the_mean_size": 13.2, "mean_absolute_difference_in_changes_between_members_as_percent_of_their_mean_size": 9.4}, "B2GP-PLYP-D3(BJ) against ωB97M-V": {"on_each_member's_sign": {"agree": 2, "disagree": 0, "too_close_to_tell": 1}, "on_each_pair's_order": {"agree": 3, "disagree": 0}, "mean_difference": 0.167, "mean_absolute_difference_as_percent_of_the_mean_size": 14.3, "mean_absolute_difference_in_changes_between_members_as_percent_of_their_mean_size": 1.7}, "CCSD(T) against ωB97M-V": {"on_each_member's_sign": {"agree": 2, "disagree": 0, "too_close_to_tell": 1}, "on_each_pair's_order": {"agree": 3, "disagree": 0}, "mean_difference": 0.13, "mean_absolute_difference_as_percent_of_the_mean_size": 11.2, "mean_absolute_difference_in_changes_between_members_as_percent_of_their_mean_size": 6.3}}}]}